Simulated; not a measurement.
{"material": "amorphous SiO₂/largely crystalline HfO₂ with an oxide layer of 50% Ga and 50% Ta", "family": "dipole layers between amorphous silica and largely crystalline hafnia", "design": {"dopant": "Ta", "codopant": "Ga", "share": 50}, "added_cations_1e14_per_cm2": {"Ga": 3.63, "Ta": 3.63}, "method": "Learned potentials made this structure. NEP89 quenched the two films, and PET-MAD relaxed them, and then, with every mass set to 25 u, melted the middle of the stack at 5000 K, held it at 3200 K for 4.5 ps, cooled it to 1400 K in 9 ps and then to 100 K, and relaxed it. r²SCAN at 500 eV (PAW, Γ point, dipole correction) then relaxed it for up to 12 steps, towards 0.12 eV/Å. Atoms tagged 0 stayed where the potentials put them, and those tagged 2 moved as one body. The undoped stacks' and crystalline oxides' values were calculated beforehand in the DFT code, with the same PAW files. A threshold shift is the vacuum step of a blank, which is the same stack with a layer of HfO₂, less this stack's.", "check_against_measurements": "This method missed its check: for six elements, differences between mean shifts were 0.32 V off, where 0.25 was allowed and predicting no change gives 0.44. That supports a large change's direction, and not its size. The other quantities are unchecked. No measured shift was compared for Ga.", "limits": "There is no silicon channel, gate metal or fixed charge, and the layer was put at the interface by hand. The potentials have no explicit long-range electrostatics. PET-MAD's energies favour large dipoles more than r²SCAN's do, so it probably exaggerates differences between layers. The slab's free faces can set its gap. The melt's height is fixed by an assumed volume for each oxide, which the added thickness mostly repeats.", "note": "This is one small glass. Its step scatters from glass to glass by 0.6 to 1.2 V, depending on the layer, so only the mean of many is a prediction. A state's shares are as the DFT code divides it among the atoms, and another division would give other shares.", "zero_of_the_shifts": "The blank only adds HfO₂ to HfO₂, which should shift nothing, yet its vacuum step lies 0.26 ± 0.05 V from that of the stack with no layer, for an unknown cause. So the zero of these shifts is unsure by about that much, and those from the blank were mostly more negative than the measured ones.", "threshold_shift_of_all_cells_V": {"mean": 0.022, "standard_error": 0.058, "cells": 127, "mean_from_the_stack_with_no_layer": 0.29}, "r2SCAN": {"vacuum_step_hafnia_less_silica_eV": -1.219, "slab_gap_eV": 3.848, "highest_filled_state_shares": {"O": 0.95, "Si": 0.0, "Hf": 0.05, "Ga": 0.0, "Ta": 0.0}, "lowest_empty_state_shares": {"O": 0.34, "Si": 0.0, "Hf": 0.06, "Ga": 0.02, "Ta": 0.57}, "threshold_shift_V": -0.458, "largest_force_left_eV_per_angstrom": 0.62, "dopants": {"Ga": {"effective_coordination_number": 4.05, "oxygen_bond_angstrom": 1.868, "share_of_its_oxygens_on_Si": 0.36, "share_of_its_oxygens_on_Hf": 0.36}, "Ta": {"effective_coordination_number": 5.4, "oxygen_bond_angstrom": 1.958, "share_of_its_oxygens_on_Si": 0.26, "share_of_its_oxygens_on_Hf": 0.65}}, "Si_O_Si_bridges": 41, "oxygens_on_one_Si": 14, "O_O_bonds": 0}, "structure_from_the_learned_potentials": {"cell_angstrom": [10.5, 10.5, 29.0], "elements": "O O O O Si O O Si Si Si O O Si O O O O Si Si O O O O O Si Si O Si O O O O O Si Si Si O Si Si Si Si O O O O O O Si O O O O O O O O O O Si Si Si O O Si O O Si O O O Si O O O Hf O O Hf O O O Hf O O Hf O Hf Hf O O O O Hf Hf Hf O O O Hf Hf O O O O O O O Hf Hf Hf Hf O O Hf Hf O O O O Hf O O Hf Hf O Hf O Hf O O O Hf O O O O O O Hf O O O O O Ga O O Ga O O Ta Ga Ta O O O Ta O O O Ta O O O O O O Ga", "tags": "010010111110011101101110100110101000000001110010011010100001000001101110212112121222212221121112211222222211111112221111121121121212121222221211111111111111111111111111", "positions_angstrom": [[6.782, 2.084, 7.389], [8.77, 8.839, 10.662], [2.41, 1.189, 8.187], [6.141, 0.869, 5.15], [1.499, 5.057, 12.272], [6.708, 7.78, 6.418], [2.487, 9.114, 12.586], [0.041, 1.179, 11.292], [10.222, 5.111, 9.692], [5.671, 6.753, 11.088], [2.593, 3.904, 12.524], [4.824, 8.987, 5.271], [7.979, 6.825, 6.836], [5.019, 2.297, 12.041], [4.795, 5.764, 10.117], [0.964, 4.847, 10.725], [10.348, 5.186, 8.071], [2.505, 0.417, 9.623], [8.48, 7.481, 9.793], [9.706, 1.882, 7.792], [1.496, 1.243, 10.624], [4.929, 8.169, 11.005], [9.706, 6.541, 10.198], [5.014, 4.557, 7.587], [6.246, 1.53, 11.306], [10.426, 5.354, 6.456], [1.465, 5.712, 6.004], [8.822, 3.368, 11.506], [2.082, 9.382, 9.254], [2.702, 5.34, 8.282], [9.108, 3.968, 10.03], [10.083, 3.88, 5.9], [10.155, 2.558, 12.019], [9.359, 0.531, 8.626], [7.016, 2.098, 5.777], [4.957, 0.007, 5.878], [5.346, 5.989, 5.328], [6.513, 0.741, 8.246], [1.21, 9.049, 7.91], [5.143, 7.518, 5.938], [9.977, 2.309, 6.246], [7.104, 6.84, 10.342], [10.306, 10.443, 12.283], [8.544, 4.506, 12.585], [9.336, 6.486, 5.961], [7.905, 10.429, 8.265], [3.818, 0.334, 10.524], [2.366, 6.455, 7.155], [0.948, 1.643, 5.911], [6.254, 0.16, 12.183], [6.141, 1.208, 9.733], [7.331, 5.355, 7.025], [10.494, 7.922, 12.479], [8.602, 1.874, 5.437], [3.82, 3.469, 9.607], [1.222, 7.476, 7.7], [6.362, 3.542, 5.376], [3.753, 7.246, 6.801], [2.174, 0.802, 6.591], [1.532, 7.905, 13.041], [5.979, 4.816, 6.306], [10.334, 9.829, 8.185], [5.356, 10.391, 7.475], [4.13, 4.898, 8.903], [1.809, 9.721, 6.562], [1.364, 7.909, 14.645], [6.082, 5.657, 14.137], [3.577, 0.885, 5.77], [9.432, 0.963, 10.145], [5.815, 6.408, 12.69], [9.442, 9.08, 12.135], [8.545, 7.534, 8.156], [7.632, 5.568, 22.024], [3.803, 1.413, 18.063], [2.38, 6.687, 22.32], [2.452, 6.854, 20.164], [5.49, 4.205, 13.836], [9.382, 1.435, 22.322], [9.207, 1.618, 20.233], [7.63, 8.094, 21.832], [9.228, 4.15, 19.718], [4.13, 4.103, 23.42], [4.122, 2.846, 21.837], [5.88, 8.059, 23.783], [2.38, 1.438, 22.322], [9.316, 6.893, 20.062], [5.882, 6.685, 22.315], [4.13, 9.352, 23.418], [2.383, 5.253, 23.85], [5.234, 9.158, 13.872], [10.031, 7.52, 17.75], [0.627, 8.093, 21.834], [7.468, 7.908, 19.662], [2.723, 5.534, 18.232], [4.214, 2.801, 19.553], [5.884, 5.251, 23.844], [0.628, 2.844, 21.839], [5.827, 8.818, 18.671], [5.7, 8.112, 16.764], [5.881, 1.436, 22.32], [9.381, 2.808, 23.792], [2.378, 8.06, 23.79], [5.88, 10.5, 23.847], [2.382, 0.002, 23.848], [4.13, 0.321, 22.028], [7.63, 2.844, 21.836], [4.57, 6.578, 18.058], [9.186, 5.623, 18.152], [7.572, 2.926, 19.61], [0.688, 3.402, 19.802], [4.202, 7.973, 19.68], [2.028, 7.564, 17.889], [2.158, 5.448, 16.364], [0.63, 9.349, 23.419], [7.631, 9.348, 23.417], [9.381, 10.498, 23.849], [1.902, 0.125, 16.861], [4.311, 9.328, 16.435], [5.831, 6.926, 20.337], [9.436, 0.515, 18.666], [8.349, 9.582, 19.286], [7.631, 0.319, 22.03], [0.942, 6.948, 16.263], [4.305, 9.626, 12.053], [9.38, 8.057, 23.786], [0.676, 7.817, 19.446], [5.962, 4.211, 19.372], [7.632, 4.102, 23.417], [5.915, 1.778, 20.172], [9.38, 5.251, 23.846], [8.967, 3.089, 15.14], [0.631, 4.1, 23.423], [2.425, 1.709, 20.227], [5.88, 2.811, 23.788], [4.157, 4.095, 17.794], [0.631, 0.317, 22.029], [0.633, 5.566, 22.03], [2.379, 2.81, 23.794], [9.383, 6.685, 22.317], [4.122, 8.096, 21.834], [0.662, 5.221, 18.654], [4.13, 5.57, 22.029], [5.54, 6.211, 15.664], [6.787, 1.353, 14.831], [3.694, 3.235, 11.34], [3.098, 9.601, 19.552], [0.603, 1.902, 18.454], [5.224, 2.641, 14.649], [0.436, 4.985, 13.527], [7.765, 4.188, 17.623], [6.83, 10.007, 14.166], [7.626, 2.513, 16.243], [5.872, 4.945, 17.522], [8.274, 9.185, 13.261], [2.594, 4.124, 19.766], [7.138, 9.158, 15.816], [9.246, 4.744, 14.379], [5.971, 3.375, 16.278], [7.987, 1.657, 17.832], [9.835, 5.598, 16.09], [2.15, 0.468, 18.683], [7.572, 2.381, 11.546], [0.548, 9.804, 19.152], [7.259, 6.605, 17.997], [2.172, 6.528, 12.437], [7.667, 5.794, 14.53], [3.906, 1.475, 14.816], [3.604, 0.478, 16.25]]}, "structure_after_r2SCAN": {"cell_angstrom": [10.5, 10.5, 29.0], "elements": "O O O O Si O O Si Si Si O O Si O O O O Si Si O O O O O Si Si O Si O O O O O Si Si Si O Si Si Si Si O O O O O O Si O O O O O O O O O O Si Si Si O O Si O O Si O O O Si O O O Hf O O Hf O O O Hf O O Hf O Hf Hf O O O O Hf Hf Hf O O O Hf Hf O O O O O O O Hf Hf Hf Hf O O Hf Hf O O O O Hf O O Hf Hf O Hf O Hf O O O Hf O O O O O O Hf O O O O O Ga O O Ga O O Ta Ga Ta O O O Ta O O O Ta O O O O O O Ga", "tags": "010010111110011101101110100110101000000001110010011010100001000001101110212112121222212221121112211222222211111112221111121121121212121222221211111111111111111111111111", "positions_angstrom": [[6.782, 2.084, 7.389], [8.841, 8.793, 10.613], [2.41, 1.189, 8.187], [6.141, 0.869, 5.15], [1.561, 4.842, 12.167], [6.708, 7.78, 6.418], [2.622, 8.964, 12.526], [-0.099, 1.137, 11.292], [10.18, 5.035, 9.657], [5.535, 6.916, 10.979], [2.538, 3.565, 12.324], [4.824, 8.987, 5.271], [7.979, 6.825, 6.836], [5.05, 1.898, 12.137], [4.673, 5.989, 9.965], [0.946, 4.769, 10.639], [10.348, 5.186, 8.071], [2.383, 0.444, 9.622], [8.434, 7.454, 9.775], [9.706, 1.882, 7.792], [1.271, 1.272, 10.482], [4.862, 8.386, 11.043], [9.52, 6.375, 10.222], [5.014, 4.557, 7.587], [6.373, 1.359, 11.295], [10.426, 5.354, 6.456], [1.465, 5.712, 6.004], [8.784, 3.366, 11.358], [2.092, 9.388, 9.26], [2.702, 5.34, 8.282], [9.135, 3.798, 9.855], [10.083, 3.88, 5.9], [10.015, 2.505, 12.031], [9.359, 0.531, 8.626], [7.016, 2.098, 5.777], [4.957, 0.007, 5.878], [5.346, 5.989, 5.328], [6.513, 0.741, 8.246], [1.21, 9.049, 7.91], [5.143, 7.518, 5.938], [9.977, 2.309, 6.246], [6.966, 7.013, 10.243], [10.322, 10.368, 12.261], [8.563, 4.646, 12.272], [9.336, 6.486, 5.961], [7.905, 10.429, 8.265], [3.597, 0.63, 10.671], [2.366, 6.455, 7.155], [0.948, 1.643, 5.911], [6.579, -0.043, 12.073], [6.069, 1.116, 9.74], [7.331, 5.355, 7.025], [10.708, 7.805, 12.152], [8.602, 1.874, 5.437], [3.992, 3.477, 9.658], [1.222, 7.476, 7.7], [6.362, 3.542, 5.376], [3.753, 7.246, 6.801], [2.174, 0.802, 6.591], [1.67, 7.705, 12.864], [5.979, 4.816, 6.306], [10.334, 9.829, 8.185], [5.356, 10.391, 7.475], [4.13, 4.898, 8.903], [1.809, 9.721, 6.562], [1.358, 7.784, 14.437], [5.936, 5.456, 13.843], [3.577, 0.885, 5.77], [9.267, 0.919, 10.168], [5.718, 6.388, 12.524], [9.575, 8.935, 12.058], [8.545, 7.534, 8.156], [7.436, 5.297, 21.611], [3.633, 1.165, 17.619], [2.184, 6.416, 21.908], [2.264, 6.576, 19.782], [5.282, 4.054, 13.456], [9.186, 1.164, 21.909], [9.051, 1.364, 19.825], [7.434, 7.823, 21.419], [9.019, 3.895, 19.334], [3.934, 3.832, 23.008], [3.926, 2.575, 21.425], [5.684, 7.788, 23.371], [2.184, 1.167, 21.909], [9.128, 6.64, 19.683], [5.686, 6.414, 21.903], [3.933, 9.081, 23.006], [2.187, 4.982, 23.438], [5.397, 8.963, 13.757], [9.866, 7.306, 17.421], [0.431, 7.822, 21.422], [7.264, 7.672, 19.281], [2.532, 5.267, 17.868], [4.03, 2.535, 19.133], [5.687, 4.98, 23.432], [0.432, 2.573, 21.427], [5.64, 8.588, 18.308], [5.557, 7.894, 16.397], [5.685, 1.165, 21.908], [9.185, 2.537, 23.38], [2.182, 7.789, 23.377], [5.684, 10.229, 23.434], [2.185, -0.269, 23.436], [3.934, 0.05, 21.616], [7.434, 2.572, 21.424], [4.391, 6.326, 17.674], [9.008, 5.4, 17.811], [7.376, 2.664, 19.232], [0.475, 3.122, 19.385], [3.996, 7.733, 19.265], [1.871, 7.318, 17.561], [1.97, 5.217, 16.006], [0.434, 9.078, 23.006], [7.435, 9.077, 23.005], [9.185, 10.227, 23.436], [1.747, -0.079, 16.387], [4.11, 9.036, 16.097], [5.63, 6.679, 19.929], [9.217, 0.249, 18.256], [8.175, 9.353, 18.99], [7.435, 0.048, 21.618], [0.797, 6.745, 15.942], [4.319, 9.821, 12.184], [9.184, 7.786, 23.374], [0.5, 7.613, 19.094], [5.782, 3.935, 18.956], [7.436, 3.831, 23.004], [5.715, 1.509, 19.765], [9.184, 4.98, 23.434], [8.876, 2.901, 14.8], [0.435, 3.829, 23.011], [2.236, 1.425, 19.795], [5.683, 2.54, 23.376], [3.968, 3.846, 17.391], [0.435, 0.046, 21.616], [0.437, 5.295, 21.618], [2.183, 2.539, 23.381], [9.186, 6.414, 21.904], [3.926, 7.825, 21.422], [0.473, 4.927, 18.265], [3.934, 5.299, 21.617], [5.351, 5.992, 15.348], [6.814, 1.139, 14.564], [3.653, 2.704, 11.23], [2.865, 9.346, 19.134], [0.404, 1.64, 18.012], [5.168, 2.37, 14.146], [0.458, 4.827, 13.384], [7.591, 3.97, 17.192], [7.009, 9.78, 14.053], [7.496, 2.38, 15.906], [5.67, 4.707, 17.102], [8.498, 8.861, 13.283], [2.401, 3.834, 19.373], [7.15, 8.989, 15.752], [9.187, 4.57, 14.113], [5.782, 3.156, 15.835], [7.786, 1.445, 17.474], [9.666, 5.444, 15.783], [1.945, 0.228, 18.226], [7.465, 2.487, 11.481], [0.352, 9.575, 18.688], [7.081, 6.364, 17.633], [2.31, 6.291, 12.358], [7.495, 5.456, 14.343], [3.978, 0.982, 14.294], [3.478, 0.208, 15.838]]}, "run_times": ["melt and quench of 2 cells with the learned potential PET-MAD, 64 runs (168 atoms): 1,980 to 5,431 s each on 4 vCPUs (AMD EPYC, Intel Xeon).", "r²SCAN relaxation, 128 runs (168 atoms): 87 to 1,129 s each on 16 vCPUs (AMD EPYC, Intel Xeon).", "HSE06 single point, 4 runs (168 atoms): 411 to 964 s each on 16 vCPUs (AMD EPYC, Intel Xeon)."]}